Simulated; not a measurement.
{"formula": "Bi2Se3", "space_group": "R-3m", "property": "a dopant's or impurity's charge states, levels and formation energy", "of": {"defect": "Er on Bi's site"}, "series": ["Guests on Bi's site in Bi2Se3 (R-3m)", "Er on Bi's site in different crystals"], "results": {"r²SCAN+rVV10": {"method": {"name": "r²SCAN+rVV10 supercell at one k-point, searched from several starting structures in PBEsol, corrected for its size, and set against HSE06's band edges, with the energies of the states that are stable or nearly so from a larger supercell of 95 atoms at four k-points, with the 4f electrons of Er held in the core, as many as Er³⁺ has", "program": "VASP 6.6.1 for the supercells and the alignment of the band edges, and our DFT code for the host's permittivities, gap in HSE06 and competing phases, with our own scripts for the search, the relaxations and the size correction", "known_error": "As it's run here, against 16 measured levels of s and p elements on a site (12 in Si or Ge), this method was 0.09 eV off on average, or 7% of the gap (34% at worst), where guessing mid-gap is 31% off. That passed our mark. It gave no value for 2 more. For impurities of all sorts it missed our pass mark in Ge, since it lacked over a fifth of the levels and it often mistook the change from one guest to another: 29 levels were 24% of the gap off on average, and mostly too high. The tests of the method as it's run here weren't blind: the calculation, and our rules for which values count, were refined after results on those cases had been seen, though nothing was fitted to them. Any level at which the 4f shell of Er gains or loses an electron is missing, and so is any charge that needs one. Formation energies were checked only for 8 interstitial 3d metals in Si, and were 0.43 eV (16%) from measured ones on average, and mostly too low.", "formation_energies": "They are VASP's, all raised by 0.03 eV, which is our DFT code's difference from it on single points at a charge of 0, each with its own elements. That is because VASP's PAW files here are lighter."}, "values": {"host_band_gap_in_HSE06_eV": 0.81, "stable_charges": [0], "transition_levels": [], "formation_energy_with_fermi_level_at_valence_band_top_eV": {"0": -4.09}, "formation_energy_with_fermi_level_in_mid_gap_eV": -4.09, "growth_for_these_energies": {"chemical_potentials_from_elements_at_0_K_eV": {"Er": 0.0, "Bi": 0.0}}}, "bader_charges": {"method": "Bader's partition of r²SCAN+rVV10's density in our DFT code, on VASP's structures and spins, in units of e. They are usually much smaller than formal charges.", "by_the_cell's_charge": {"0": {"guest": 1.87, "atom_that_it_replaces": 1.11, "nearest_neighbours": [{"element": "Se", "count": 6, "mean_charge": -0.91, "in_the_perfect_crystal": -0.78}]}}}, "second_code": {"method": "Our DFT code repeated the stable states in r²SCAN+rVV10 as single points on VASP's structures and spins, with its own PAW files and its own energies of the elements. It then searched each for a lower electronic state, with the spin free and the atoms held. The structures, the band edges, any change in a larger supercell and any hydrogen-like estimate are taken from the first calculation, so those aren't checked.", "formation_energy_from_the_elements_in_mid_gap": {"VASP_eV": -4.13, "dft_eV": -4.09, "difference_as_percent": 0.8}, "search_by_charge": {"0": "It found no state more than 0.05 eV lower."}}}, "HSE06": {"method": {"name": "HSE06 supercell at one k-point, with the atoms relaxed from where r²SCAN+rVV10 left them after a search in PBEsol, and corrected for its size, with r²SCAN+rVV10's changes of energy in a larger supercell of 95 atoms at four k-points, with the 4f electrons of Er held in the core, as many as Er³⁺ has", "program": "Our DFT code, after the semilocal runs in VASP 6.6.1, with our own scripts for the search, the relaxations and the size correction", "known_error": "As it's run here, against 18 measured levels of s and p elements on a site (13 in Si or Ge), this method was 0.08 eV off on average, or 9% of the gap (36% at worst), and mostly too high, where guessing mid-gap is 32% off. That passed our mark. For impurities of all sorts it missed our pass mark in Ge, since it lacked over a fifth of the levels and it often mistook the change from one guest to another: 30 levels were 24% of the gap off on average, and mostly too high. The tests of the method as it's run here weren't blind: the calculation, and our rules for which values count, were refined after results on those cases had been seen, though nothing was fitted to them. Any level at which the 4f shell of Er gains or loses an electron is missing, and so is any charge that needs one."}, "values": {"host_band_gap_eV": 0.84, "stable_charges": [0], "transition_levels": []}}, "DD-RSH-CAM": {"method": {"name": "DD-RSH-CAM supercell at one k-point, with the atoms relaxed from where r²SCAN+rVV10 left them after a search in PBEsol, and corrected for its size, with r²SCAN+rVV10's changes of energy in a larger supercell of 95 atoms at four k-points, with the 4f electrons of Er held in the core, as many as Er³⁺ has", "program": "Our DFT code, after the semilocal runs in VASP 6.6.1, with our own scripts for the search, the relaxations and the size correction", "known_error": "As it's run here, against 16 measured levels of s and p elements on a site (13 in Si or Ge), this method was 0.10 eV off on average, or 10% of the gap (42% at worst), and mostly too high, where guessing mid-gap is 31% off. That passed our mark. It gave no value for 2 more. For impurities of all sorts it missed our pass mark in Ge, since it lacked over a fifth of the levels and it often mistook the change from one guest to another: 30 levels were 23% of the gap off on average, and mostly too high. The tests of the method as it's run here weren't blind: the calculation, and our rules for which values count, were refined after results on those cases had been seen, though nothing was fitted to them. Any level at which the 4f shell of Er gains or loses an electron is missing, and so is any charge that needs one."}, "values": {"host_band_gap_eV": 0.75, "stable_charges": [0], "transition_levels": []}}}, "formation_energy_from_the_elements_in_mid_gap": {"about": "The guest comes from its element at 0 K, and any atom that it replaces returns to its own, so no compound limits their chemical potentials. The Fermi level is in the middle of HSE06's gap, and each method has its own lowest charge there. The elements have r²SCAN's structures and magnetic orders in each method, but for weak moments and moves worth under 0.05 eV, and any change that r²SCAN found in a larger supercell is added in each. Unless it's noted otherwise, the r²SCAN and rev-vdW-DF2 values are VASP's, shifted by our DFT code's difference from it on single points in r²SCAN. The HSE06 value comes from the same code and supercells as its levels, with no dispersion forces. The rev-vdW-DF2 value comes from single points in VASP on r²SCAN's structures and spins, at each charge within 0.5 eV of the lowest in r²SCAN. HSE06's and rev-vdW-DF2's formation energies haven't been checked against measurements. The 4f electrons of Er are held in the core, in the metal too, which may move all these values alike by some tenths of an eV.", "r²SCAN+rVV10": {"program": "VASP, shifted towards our DFT code", "charge": 0, "energy_eV": -4.09}, "HSE06": {"program": "our DFT code", "charge": 0, "energy_eV": -4.2, "by_charge_with_fermi_level_at_valence_band_top_eV": {"0": -4.2}}, "rev-vdW-DF2": {"program": "VASP, shifted towards our DFT code", "charge": 0, "energy_eV": -3.57}, "agreement": {"on_the_sign": "they agree", "spread_eV": 0.63, "spread_as_percent_of_the_mean_size": 16}}, "explaining_quantities": {"about": "These are for the first supercell, and the charges that came out stable, except those whose energy is only an estimate. Each functional relaxes from the last one's structure, and stops once it's predicted to gain under 8 meV more (16 in r²SCAN, after its first step), so distances may be a few hundredths of an Å off its own minimum, or still the last one's. One k-point can split bonds that should be equal, by as much as 6% for a soft centre in a narrow gap, and so a splitting of that size doesn't show a real distortion. A guest's move off its site may be false too. Orbitals are Kohn–Sham ones at the supercell's one k-point, which misses the band edges, and count from that functional's own valence-band top with no correction for the cell's charge, so they aren't transition levels. The nearest atoms needn't all be bonded.", "host_band_edges_on_r²SCAN+rVV10's_structure_with_the_mean_potentials_aligned": {"r²SCAN+rVV10": {"valence_band_top_eV": 0.0, "conduction_band_bottom_eV": 0.59}, "HSE06": {"valence_band_top_eV": -0.17, "conduction_band_bottom_eV": 0.64}}, "host_static_permittivity_in_r²SCAN_principal_values": [14.5, 81.7, 81.7], "r²SCAN+rVV10": {"moments_and_shares": "within VASP's atomic spheres", "nearest_atoms_of_the_replaced_atom_Å": {"Se": [2.84, 2.85, 2.86, 3.07, 3.07, 3.07]}, "by_charge": {"0": {"nearest_atoms_Å": {"Se": [2.83, 2.83, 2.84, 2.89, 2.89, 2.89]}, "guest_off_its_site_Å": 0.14, "largest_move_of_a_host_atom_Å": 0.11, "the_cell's_moment_μB": 0, "highest_filled_orbital": {"eV": -0.32, "percent_on_the_guest": 1}, "lowest_empty_orbital": {"eV": 1.17, "percent_on_the_guest": 1}}}}, "HSE06": {"moments_and_shares": "Hirshfeld's and Voronoi's, in our DFT code", "nearest_atoms_of_the_replaced_atom_Å": {"Se": [2.84, 2.84, 2.85, 3.06, 3.06, 3.07]}, "by_charge": {"0": {"nearest_atoms_Å": {"Se": [2.85, 2.85, 2.85, 2.88, 2.89, 2.89]}, "guest_off_its_site_Å": 0.15, "largest_move_of_a_host_atom_Å": 0.09, "the_cell's_moment_μB": 0, "highest_filled_orbital": {"eV": -0.33, "percent_on_the_guest": 1}, "lowest_empty_orbital": {"eV": 1.42, "percent_on_the_guest": 1}}}}, "DD-RSH-CAM": {"moments_and_shares": "Hirshfeld's and Voronoi's, in our DFT code", "nearest_atoms_of_the_replaced_atom_Å": {"Se": [2.84, 2.84, 2.85, 3.07, 3.07, 3.07]}, "by_charge": {"0": {"nearest_atoms_Å": {"Se": [2.85, 2.86, 2.86, 2.89, 2.9, 2.9]}, "guest_off_its_site_Å": 0.15, "largest_move_of_a_host_atom_Å": 0.09, "the_cell's_moment_μB": 0, "highest_filled_orbital": {"eV": -0.36, "percent_on_the_guest": 1}, "lowest_empty_orbital": {"eV": 1.32, "percent_on_the_guest": 1}}}}}, "structure": {"host": {"relaxed_in": "r²SCAN+rVV10", "relaxed_by": "our DFT code", "cell": {"a": 4.145, "c": 29.28}, "sites": [["Bi", "6c", 0, 0, 0.3994], ["Se", "3a", 0, 0, 0], ["Se", "6c", 0, 0, 0.2143]], "starting_structure": "a measured one from the Crystallography Open Database"}, "defect_in_r²SCAN+rVV10": {"supercell_vectors_Å": [[-10.362, 3.589, 0.0], [-4.145, -4.786, -9.76], [-6.217, -5.982, 9.76]], "the_16_nearest_atoms_from_the_guest_by_charge_Å": {"0": [["Se", 2.01, -1.16, 1.62], ["Se", -2.01, -1.16, 1.63], ["Se", 0.0, 2.33, 1.61], ["Se", 1.99, 1.16, -1.74], ["Se", -0.01, -2.31, -1.73], ["Se", -2.01, 1.16, -1.73], ["Bi", 2.07, -3.57, 0.16], ["Bi", 2.06, 3.58, 0.15], ["Bi", -2.08, -3.57, 0.17], ["Bi", -2.06, 3.58, 0.15], ["Bi", -4.13, -0.01, 0.16], ["Bi", 4.13, -0.02, 0.16], ["Bi", 2.07, -1.21, -3.72], ["Bi", -2.09, -1.2, -3.74], ["Bi", 0.0, 2.41, -3.74], ["Se", 0.0, -4.77, 1.71]]}}}, "notes": {"on all the methods": ["Charges from +2 to −2 were calculated, in a supercell of 50 atoms whose images lie 11.0 Å apart. There, at one mean-value k-point, away from Γ, VASP relaxed 30 defect structures with PBEsol, and then, with r²SCAN+rVV10, the best at each charge that the defect held. A relaxation stops, often at its first step in the second functional, once it is predicted to gain under 4 meV more in the first or 8 meV in the second (16 after its first step), and that gain is counted. One that runs out of steps may have up to 50 meV left. The size correction (after Kumagai and Oba) uses a static permittivity of 15 to 82 by axis. Of the structures in PBEsol, 4 began from random distortions, at a charge of 0. Where PBEsol left other forms near the best there, the lowest few were relaxed in r²SCAN+rVV10 too. That stage found no clearly lower state that is counted.", "The 4f electrons of Er are held in the core, so any band edge, level or trapping that they would bring is left out.", "An electron that might trap itself beside it wasn't sought.", "Only the nearest neighbours are listed, so longer bonds may be left out.", "Every value leaves out spin–orbit coupling, which in r²SCAN+rVV10 narrows the host's gap by 0.55 eV (91%).", "The host was relaxed with its symmetry kept. On a coarser k-mesh that both codes took, VASP's gap with the supercell's PAW files differs from our DFT code's in HSE06 by +0.001 eV (+0.1%), and in DD-RSH-CAM by +0.022 eV (+3.0%).", "DD-RSH-CAM's share of exact exchange comes from the electronic permittivity in r²SCAN, and wasn't made self-consistent. Fitted to the screening in the random-phase approximation on r²SCAN's bands, its inverse range is 1.19 Å⁻¹.", "Spin–orbit coupling closes the host's gap in r²SCAN, or nearly does, and may invert its bands, so that gap's change may understate how far the edges move.", "The search can still miss a lower structure. In 91 settled defects of a random sample, twelve further random starting structures at each charge that they held lowered the least energy at some Fermi level by over 0.1 eV in 11, in r²SCAN's first supercell. The median of those falls was 0.4 eV (17% of the gap), and the largest 1.9 eV. Counting unstable charges too, 27 of 424 states fell by over 0.1 eV. This record's values include no such further random structures.", "To scale any error here, 0.1 eV is 12% of this crystal's gap in HSE06. The tests and other runs of ours that the methods' notes cite mostly used earlier builds of the programs."], "on r²SCAN+rVV10": ["Aligned by the mean electrostatic potential, HSE06's valence-band top lies 0.17 eV below r²SCAN+rVV10's, and its conduction-band bottom 0.05 eV above r²SCAN+rVV10's, whose gap is 0.59 eV with the supercell's settings. Unless it is said below, a deep level stays put while those edges move, so its depth changes by that edge's shift.", "With r²SCAN+rVV10, VASP also relaxed the states that are stable or nearly so in a larger supercell, of 95 atoms whose images lie 14.3 Å apart, and corrected them likewise. That changed their energies by +0.09 eV at 0. In that cell they and the perfect crystal were last relaxed with four k-points in place of one, which by itself changed their energies by up to 0.14 eV. The results include those changes, while the structures are the first cell's. Any other charge takes the change of the nearest one that was repeated. Counting from the valence-band top, the first cell alone gave no level in the gap.", "The defect is neutral at every Fermi level, with no level in the gap. No positive state was found to be stable in the gap (though the crossing (+2/0) lies only 0.39 eV inside the valence band).", "At a charge of 0, it has 6 Se at 2.83 to 2.89 Å, where Bi had 6 Se at 2.85 to 3.08 Å.", "At a charge of +2 it or the atoms near it can rearrange, but the best such structure that was found misses being stable by 0.77 eV where it comes nearest: it has 6 Se at 2.74 to 2.92 Å, where Bi had 6 Se at 2.85 to 3.08 Å, and lies 0.5 Å off the site, and 2 Se atoms have moved 0.8 to 0.9 Å off their sites, and two Se have formed a bond of 2.40 Å.", "The formation energies count from the elements at 0 K, and not from a real growth, since a compound that limits that is held out so that predictions can be checked on it. So they don't tell how readily the defect forms, and may be below zero."], "on HSE06": ["Our DFT code then relaxed the perfect cell and two of the defect's structures in HSE06, on the same lattice but without dispersion forces. The perfect cell's atoms moved by up to 0.03 Å, which gained 0.04 eV, and the defect's structures were given the same moves beforehand. The valence-band top and the gap of 0.84 eV are HSE06's by our DFT code for the crystal's own cell, whose atoms were relaxed likewise, but on a k-mesh and with its symmetry kept. That widened the gap by 0.03 eV.", "At each structure's end our DFT code searched for a lower electronic state, with the net spin free. The atoms were held in that search, so it can miss a state that is lower only once they have moved. For the states that count it found none more than 0.03 eV lower.", "With r²SCAN+rVV10, VASP also relaxed the states that are stable or nearly so in a larger supercell, of 95 atoms whose images lie 14.3 Å apart, and corrected them likewise. That changed their energies by +0.09 eV at 0. In that cell they and the perfect crystal were last relaxed with four k-points in place of one, which by itself changed their energies by up to 0.14 eV. HSE06 wasn't run in that cell, and its energies at those charges are given the same changes. Any other charge takes the change of the nearest one that was repeated.", "The defect is neutral at every Fermi level, with no level found in the gap. No positive state was found to be stable in the gap (though the crossing (+2/0) lies only 0.21 eV inside the valence band). No negative state was found to be stable in the gap.", "Counting from the valence-band top, the study from r²SCAN+rVV10's energies, in HSE06's gap of 0.81 eV on r²SCAN's structure, has no level in the gap.", "At a charge of 0, it has 6 Se at 2.85 to 2.89 Å, where Bi had 6 Se at 2.84 to 3.07 Å.", "At a charge of +2 it can rearrange, but the best such structure that was found misses being stable by 0.43 eV where it comes nearest: it has 6 Se at 2.75 to 2.91 Å, where Bi had 6 Se at 2.84 to 3.07 Å, and lies 0.4 Å off the site, and 2 Se atoms have moved 0.9 to 1.0 Å off their sites, and two Se have formed a bond of 2.38 Å.", "The defect's own relaxation in HSE06 gained 0.03 eV at +2 and 0.01 eV at 0."], "on DD-RSH-CAM": ["Our DFT code then relaxed the perfect cell and two of the defect's structures in DD-RSH-CAM, on the same lattice but without dispersion forces. The perfect cell's atoms moved by up to 0.01 Å, which gained 0.01 eV, and the defect's structures were given the same moves beforehand. The valence-band top and the gap of 0.75 eV are DD-RSH-CAM's by our DFT code for the crystal's own cell, whose atoms were relaxed likewise, but on a k-mesh and with its symmetry kept. That widened the gap by 0.02 eV. DD-RSH-CAM's share of exact exchange falls from 100% at short range to 6% at long range, which is the inverse of the crystal's electronic permittivity, and is half way between at 0.4 Å.", "At each structure's end our DFT code searched for a lower electronic state, with the net spin free. The atoms were held in that search, so it can miss a state that is lower only once they have moved. For the states that count it found none more than 0.03 eV lower.", "With r²SCAN+rVV10, VASP also relaxed the states that are stable or nearly so in a larger supercell, of 95 atoms whose images lie 14.3 Å apart, and corrected them likewise. That changed their energies by +0.09 eV at 0. In that cell they and the perfect crystal were last relaxed with four k-points in place of one, which by itself changed their energies by up to 0.14 eV. DD-RSH-CAM wasn't run in that cell, and its energies at those charges are given the same changes. Any other charge takes the change of the nearest one that was repeated.", "The defect is neutral at every Fermi level, with no level found in the gap. No positive state was found to be stable in the gap (though the crossing (+2/0) lies only 0.32 eV inside the valence band). No negative state was found to be stable in the gap.", "Counting from the valence-band top, the study from r²SCAN+rVV10's energies, in HSE06's gap of 0.8 eV, has no level in the gap.", "At a charge of 0, it has 6 Se at 2.85 to 2.90 Å, where Bi had 6 Se at 2.85 to 3.08 Å.", "At a charge of +2 it can rearrange, but the best such structure that was found misses being stable by 0.64 eV where it comes nearest: it has 6 Se at 2.76 to 2.92 Å, where Bi had 6 Se at 2.85 to 3.08 Å, and lies 0.4 Å off the site, and 2 Se atoms have moved 0.9 to 1.0 Å off their sites, and two Se have formed a bond of 2.38 Å.", "The defect's own relaxation in DD-RSH-CAM gained 0.02 eV at +2 and 0.01 eV at 0."]}, "run_times": ["HSE06 single point, with a search for lower states, in our DFT code (50 atoms): 440 s on 8 vCPUs (AMD EPYC).", "HSE06 relaxation, with a search for lower states, in our DFT code, 3 runs (50 atoms): 474 to 933 s each on 8 vCPUs (Intel Xeon).", "HSE06 band edges of the host in our DFT code, 2 runs (5 atoms): 9 to 10 s each on 16 vCPUs (AMD EPYC).", "HSE06 relaxation of the host's own cell in our DFT code (5 atoms): 45 s on 8 vCPUs (Intel Xeon).", "DD-RSH-CAM single point, with a search for lower states, in our DFT code (50 atoms): 455 s on 8 vCPUs (AMD EPYC).", "DD-RSH-CAM relaxation, with a search for lower states, in our DFT code, 3 runs (50 atoms): 510 to 617 s each on 8 vCPUs (AMD EPYC, Intel Xeon).", "DD-RSH-CAM band edges of the host in our DFT code, 2 runs (5 atoms): 13 to 14 s each on 16 vCPUs (AMD EPYC).", "DD-RSH-CAM relaxation of the host's own cell in our DFT code (5 atoms): 32 s on 8 vCPUs (AMD EPYC).", "HSE06 single point of a reference in our DFT code, 2 runs (2 atoms): 21 to 33 s each on 8 vCPUs (AMD EPYC).", "r²SCAN+rVV10 single point, with a search for lower states, in our DFT code, 2 runs (50 atoms): 58 to 74 s each on 8 vCPUs (AMD EPYC).", "r²SCAN+rVV10 single point of a reference in our DFT code, 2 runs (2 atoms): 4 to 5 s each on 8 vCPUs (AMD EPYC)."]}